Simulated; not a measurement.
{"formula": "Sr2Pt4Al3Sn", "space_group": "P-4m2", "property": "optical response and colour of a metal", "method": {"name": "r²SCAN", "program": "dft", "known_error": "In our tests on 21 metals, its reflectance near 633 nm missed the measured one by 4 percentage points in the median, but by 19 to 28 in copper, TiN and AuAl₂, and in an earlier test by 38 in VN."}, "notes": ["The spectrum is that of independent particles, without local fields or spin–orbit coupling. The free electrons' damping isn't calculated, but taken as 0.1 eV. The transitions between bands are smeared by 0.1 eV, and their lifetimes, which would smooth peaks and dips, are left out.", "A reflectance is a flat surface's at normal incidence, and the colour is that of its mirror reflection in daylight. They and ε are means over polarisations. The film is free-standing and has that mean ε, and the sunlight is AM1.5G. The sphere is far smaller than the wavelength, and a value for a range is a mean over photon energy.", "The lowest plasmon is taken as the first energy at which ε₁ rises through zero with an ε₂ under 2, or under 5 if that zero is sharp. The strongest peak of energy loss can lie far higher. Over 8 eV ε₁ often grazes zero, so the plasmon can be many eV wide, and another zero could have counted. Its energy hasn't been tested against measurement."], "values": {"unscreened_plasma_energy_of_free_electrons_eV": 4.72, "least_unscreened_plasma_energy_over_polarisations_eV": 3.1, "polarisation_of_plasmon_and_onset": "across c", "lowest_plasmon_eV": 13.06, "interband_onset_eV": null, "reflectance_percent": {"450 nm": 59, "550 nm": 65, "633 nm": 65, "650 nm": 65}, "permittivity_at_633_nm": {"ε1": -11, "ε2": 16}, "interband_ε2": {"0.5 eV": 87, "0.75 eV": 44, "1 eV": 31, "1.25 eV": 31, "1.5 eV": 20, "2 eV": 15, "3 eV": 5.2, "5 eV": 5.1}, "plasmonic_quality_−ε1/ε2_at_633_nm": 0.66, "colour_CIELAB": {"L*": 85, "a*": -3, "b*": 5, "C*": 6}, "sunlight_absorbed_by_an_opaque_piece_percent": 32, "daylight_through_a_10_nm_film_percent": 30, "width_of_hyperbolic_range_eV": 0.0, "absorption_of_a_small_sphere_in_water_um2_per_um3": {"400 to 700 nm": 29, "700 to 1350 nm": 4.8}, "mean_interband_ε2_from_800_to_2500_nm": 37}, "structure": {"cell": {"a": 4.491, "c": 10.173}, "sites": [["Sr", "2g", 0, 0.5, 0.2396], ["Pt", "1a", 0, 0, 0], ["Pt", "1b", 0.5, 0.5, 0], ["Pt", "2g", 0, 0.5, 0.6384], ["Al", "1c", 0.5, 0.5, 0.5], ["Al", "2g", 0, 0.5, 0.8843], ["Sn", "1d", 0, 0, 0.5]], "relaxed_in": "r²SCAN", "starting_structure": "a calculated one from the Alexandria database"}, "ground_state": {"method": "r²SCAN", "program": "dft", "energy_above_hull_meV_per_atom": 41, "magnetic_order": "none"}, "notes_on_the_results": {"notes": ["The free electrons' plasma energy is 4.72 eV (5.4 across c and 3.1 along c). The plasmon is given for light polarised across c, where the crystal conducts best. That polarisation's ε₁ first rises through zero at 4.49 eV, but with an ε₂ of 4.0 that is too damped to count as a plasmon. With such a loss a zero counts only if its width is under a fifth of its energy, and this one's width is 2.57 eV. The lowest zero that is sharp, or has little loss, is the plasmon at 13.06 eV.", "Up to 8 eV, the mean ε₂ of the transitions between bands has local peaks of 6.5 at 3.4 eV and 5.5 at 5.3 eV. For light polarised across c, the ε₂ of the transitions between bands is already over 1 at 0.3 eV, the lowest energy that is looked at, so no onset is given. A clear window, in which it stays under 1 just above the plasmon, is looked for only where the plasmon lies under 5 eV.", "At 633 nm, by axis, ε is −8.0 + 15i across c and −16 + 19i along c. Depending on the polarisation, it reflects 62% across c and 72% along c, a contrast of 10 points.", "Between 0.5 and 5 eV, a small sphere of it in water absorbs with its most prominent peak at 4.07 eV, where its cross-section for each volume is 72 μm² per μm³ and ε is −1.7 + 4.5i for the polarisation that absorbs most. The sphere's plasmon needs ε₁ near −3.5 and a small ε₂.", "From 6.28 eV to 7.23 eV, ε₁ is negative for one polarisation and positive for another, and that is the widest of several such stretches. But to count as hyperbolic it has to be larger in size than ε₂ in both, and no such range is 0.05 eV wide. Within that stretch it comes nearest at 6.33 eV, where ε is 0.48 + 4.8i across c and −0.65 + 6.6i along c."]}, "run_times": {"this_property": ["r²SCAN single point with independent-particle optics (10 atoms, 294 k-points, 147-point k-mesh for the optics, 150 bands, k·p interpolation between the k-points): 91 s on 4 vCPUs (AMD EPYC)."]}}